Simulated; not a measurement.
{"formula": "CoNiZn2", "space_group": "P4/mmm", "property": "relaxed structure and formation energy", "method": {"name": "r²SCAN", "program": "dft", "known_error": "On magnetic metals in our tests, it missed measured formation enthalpies by 0.08 eV per atom and volumes by 2% on average. Its competing phases and elements may have used any of our builds. Put on one zero, their energies agreed within 0.13 meV per atom in nine of ten, but about one magnetic run in fifty ended in another state."}, "notes": ["A learned potential took the relaxation's first steps, and DFT finished it. No distortion of lower symmetry was looked for, except any that an order of spins or orbitals brings, so the crystal may be unstable against one.", "The hull is built from a list of measured and predicted phases of these elements, in the same method. Most of those were relaxed by a learned potential and then loosely by DFT, which in a few left the potential's cell as it was.", "In our tests the cohesive energies of 22 transition metals missed by 0.4 eV per atom on average, and a compound carries its elements' errors in proportion.", "The states at the Fermi level are averaged over about 0.1 eV.", "The formation energy is relative to ferromagnetic fcc Co (lower in r²SCAN than its usual form), ferromagnetic fcc Ni and hcp Zn.", "r²SCAN puts the magnetic metals Cr, Fe and Co too low in energy beside many of their compounds, so one that has been made can seem unstable, most of all where that element is among its competing phases. In our tests, the formation energies of CoSb, Co₂P, Zr₂Co, HfCo₂, FeGe, FeSi and Cr₃Si lay about 0.1 to 0.2 eV per atom above measured ones, but those of Pt's alloys with Cr or Fe (CrPt₃, FePt, FePt₃ and Fe₃Pt) lay about as far below.", "r²SCAN can give a metal moments that are too large, or that the real one lacks, and can choose the wrong order."], "caution": "Some of these results are doubtful; see the notes after them.", "values": {"formation_energy_eV_per_atom": -0.121, "energy_above_hull_meV_per_atom": 45, "cohesive_energy_eV_per_atom": 3.2, "band_gap_eV": 0.0, "states_at_fermi_level_per_eV_per_atom": 0.3, "unenhanced_sommerfeld_coefficient_mJ_per_K2_per_mol_of_atoms": 0.7, "density_g_per_cm3": 8.68, "volume_Å3_per_atom": 11.88, "magnetic_order": "ferromagnetic", "kind_of_order_is_decided_in_this_method": true, "net_moment_μB_per_formula_unit": 1.49, "dimensions_of_bonding": 3, "is_polar": false, "nearest_neighbours_Å": {"Ni–Zn": 2.48, "Co–Zn": 2.55}, "neighbours": {"Co": "8 Zn at 2.55 Å and 4 Co at 2.69 Å [cuboctahedron]", "Ni": "8 Zn at 2.48 Å and 4 Ni at 2.69 Å [cuboctahedron]", "Zn": "4 Ni at 2.48 Å, 4 Co at 2.55 Å and 4 Zn at 2.69 Å [cuboctahedron]"}, "shortest_distances_of_other_pairs_Å": {"Co–Ni": 3.29}, "lowest_mixture_of_other_formulas": [{"formula": "Ni16Zn53", "space_group": "Cmce", "share_of_atoms": 0.466, "formation_energy_eV_per_atom": -0.201, "structure_is_from": "the Materials Project"}, {"formula": "NiZn", "space_group": "P4/mmm", "share_of_atoms": 0.284, "formation_energy_eV_per_atom": -0.254, "structure_is_from": "the Materials Project"}, {"formula": "Co", "share_of_atoms": 0.25}], "energy_above_that_mixture_meV_per_atom": 45}, "structure": {"cell": {"a": 2.686, "c": 6.583}, "sites": [["Co", "1a", 0, 0, 0], ["Ni", "1b", 0, 0, 0.5], ["Zn", "2h", 0.5, 0.5, 0.2581]], "relaxed_in": "r²SCAN", "before_relaxation": {"source": "a calculated one from the Alexandria database", "space_group": "P4/mmm", "cell": {"a": 2.89, "c": 5.733}, "sites": [["Co", "1a", 0, 0, 0], ["Ni", "1b", 0, 0, 0.5], ["Zn", "2h", 0.5, 0.5, 0.2471]]}}, "notes_on_the_results": {"notes": ["The crystal's relaxation moved far from the starting structure.", "Another structure of this formula, one built by analogy with a form of NiRhZn₂, in space group Fm-3m, lies 25 meV per atom above the crystal."]}, "run_times": {"relaxation_and_ground_state": ["The learned potential PET-OMat, first guess at the structure, which DFT may not use (4 atoms): 8 s on 4 vCPUs (Intel Xeon).", "r²SCAN single point, 15 runs: from 6 s (4 atoms, 648 k-points, light settings) to 24 s (8 atoms, 400 k-points, spin-polarised, light settings) on 4 vCPUs (Intel Xeon), summing to 3.1 min.", "r²SCAN single point, 3 runs (spin-polarised): from 6 s (16 atoms, 192 k-points, light settings) to 11 s (8 atoms, 2,352 k-points) on 16 vCPUs (AMD EPYC), summing to 24 s.", "r²SCAN relaxation, 2 runs (4 atoms, spin-polarised): 14 s (810 k-points, 8 steps) and 16 s (768 k-points, 5 steps) on 4 vCPUs.", "r²SCAN relaxation, 4 runs (spin-polarised): from 8 s (8 atoms, 392 k-points, 8 steps) to 19 s (8 atoms, 400 k-points, 7 steps) on 16 vCPUs, summing to 49 s.", "r²SCAN single point with band energies (4 atoms, 4,704 k-points, bands at 378 k-points, spin-polarised): 16 s on 16 vCPUs (Intel Xeon).", "Together these used 39 vCPU-minutes."]}}